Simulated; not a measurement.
{"formula": "CaTiIrO6", "space_group": "P-31c", "property": "altermagnetism and spin splitting", "method": {"name": "r²SCAN", "program": "dft", "known_error": "Its classing of a given order agreed with a second analysis for all 137 antiferromagnets in our tests, so it is as sure as the calculated order and structure."}, "notes": ["These values belong to the calculated collinear order, which may well not be the real one, and another order would have others.", "The values leave out spin–orbit coupling.", "The remaining notes are on the crystal's structure and ground state.", "With spin–orbit coupling a gap in r²SCAN is usually too narrow, so it needn't be nearer the real one than the gap without.", "The magnetic orders were compared without spin–orbit coupling, which is strong on Ir, and can change which is lowest.", "r²SCAN can choose the wrong magnetic order, or give one to a crystal that really has none."], "caution": "The crystal's structure or ground state is in some doubt; see the notes after the results.", "values": {"is_altermagnet": false, "largest_spin_moment_within_a_sphere_μB": 1.13}, "structure": {"cell": {"a": 5.121, "c": 10.014}, "sites": [["Ca", "2b", 0, 0, 0], ["Ti", "2c", "1/3", "2/3", 0.25], ["Ir", "2d", "2/3", "1/3", 0.25], ["O", "12i", 0.0049, 0.3695, 0.6443]], "relaxed_in": "r²SCAN", "starting_structure": "a calculated one from the Alexandria database"}, "ground_state": {"method": "r²SCAN", "program": "dft", "energy_above_hull_meV_per_atom": 39, "magnetic_order": "antiferromagnetic", "kind_of_order_is_decided_in_this_method": false}, "notes_on_the_results": {"notes": ["In the calculated order, spins are opposed in 2/3 of the Ir–Ir pairs at 5.12 Å and in 2/3 at 5.81 Å. The real crystal's pattern can be another.", "It isn't an altermagnet, since a translation takes one spin's atoms to the other's, which makes the two spins' bands the same at every k-point. None of the orders that were searched is one.", "The remaining notes are on the crystal's structure and ground state.", "The magnetic order is undecided, since the states that were compared may fill their orbitals differently.", "The ground state's band edges weren't searched for again with spin–orbit coupling, so its gap with that may be too wide.", "Without a U, the gap in r²SCAN of a compound with moments on an open d shell can be several times too narrow."]}}